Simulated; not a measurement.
{"formula": "WMo2Cr", "space_group": "P4/mmm", "property": "orbital make-up of the electronic states", "method": {"name": "r²SCAN, with Löwdin's projections of the states", "program": "our DFT code", "known_error": "In our tests on 61 crystals, our DFT code and VASP agreed within 0.05 eV on a centre and 1 point on a share nine times in ten, but another choice of orbitals often changes a share by 10 to 60% of itself, and typically moves a centre by 0.1 eV, or by 0.3 for an early metal's d and 0.7 for a metal's p."}, "notes": ["Our DFT code projects the states on free atoms' orbitals, made orthogonal by Löwdin's method, and our own script averages over energy, so counts and shares are approximate.", "A shell's centre is the mean energy of the middle 80% of its filled states, over all its element's atoms, and its marks are the means around their 10% and 90% points. Its count includes its share of the bonds, so a formally empty shell has one too.", "Energies are from the Fermi level, and states are counted down to −17 eV. A shell may have gaps between its marks, so its centre is a mean and needn't be a level. Weight in a distant band can pull a mark far out, and the centre too.", "Densities of states are of both spins, and are converged to about 5%, except beside narrow peaks and in dips. Those at the Fermi level are averaged over about 0.1 eV, so beside a steep edge they take in its tail.", "The rest of the states lies in shells that aren't named, such as most elements' outer s, or in no orbital, as between the atoms. Most metals' empty p shells aren't projected on, so their neighbours' counts and shares take in part of that weight.", "These states are calculated without spin–orbit coupling, which would split W 5d.", "The remaining notes are on the crystal's structure and ground state.", "r²SCAN puts the magnetic metals Cr, Fe and Co too low in energy beside many of their compounds, so one that has been made can seem unstable, most of all where that element is among its competing phases.", "r²SCAN can give a metal moments that are too large, or that the real one lacks, and can choose the wrong order."], "values": {"filled_shells": {"W 5d": {"electrons_per_atom": 4.8, "centre_eV": -3.07, "lower_mark_eV": -5.0, "upper_mark_eV": -1.1}, "Mo 4d": {"electrons_per_atom": 5.2, "centre_eV": -2.96, "lower_mark_eV": -4.9, "upper_mark_eV": -1.1}, "Cr 3d": {"electrons_per_atom": 5.1, "centre_eV": -2.27, "lower_mark_eV": -4.1, "upper_mark_eV": -0.8}}, "states_at_the_fermi_level_per_eV_per_atom": 0.46, "mean_states_per_eV_per_atom_in_ranges_from_the_fermi_level": {"−1.5 to 0 eV": 0.7, "−0.3 to 0 eV": 0.45, "0 to 0.3 eV": 0.53, "0 to 1.5 eV": 1.14}, "shares_at_the_fermi_level_percent": {"Mo 4d": 46, "Cr 3d": 26, "W 5d": 16, "the rest": 13}, "states_at_the_fermi_level_per_eV_per_atom_of_its_element": {"W 5d": 0.29, "Mo 4d": 0.42, "Cr 3d": 0.47}}, "structure": {"cell": {"a": 3.096, "c": 6.171}, "sites": [["W", "1a", 0, 0, 0], ["Mo", "2h", 0.5, 0.5, 0.2581], ["Cr", "1b", 0, 0, 0.5]], "relaxed_in": "r²SCAN", "starting_structure": "a calculated one from the Alexandria database"}, "ground_state": {"method": "r²SCAN", "program": "our DFT code", "energy_above_hull_meV_per_atom": 128, "magnetic_order": "ferromagnetic"}, "notes_on_the_results": {"notes": ["Within 1.5 eV of the Fermi level the density of states, per eV and atom and averaged over about 0.1 eV, is highest (1.60) at +1.20 eV. Within 1.5 eV of the Fermi level it is lowest (0.44) at −0.15 eV."]}, "run_times": {"this_property": ["Our DFT code, r²SCAN single point with density of states (4 atoms, 726 k-points, 4,851-point k-mesh for the density of states, spin-polarised): 78 s on 4 vCPUs (Intel Xeon)."]}}